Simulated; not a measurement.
{"formula": "Fe2Ni5", "space_group": "C2/c", "property": "magnetocrystalline anisotropy and orbital moments", "method": {"name": "r²SCAN with spin–orbit coupling, in the projected form, by second variation, summed by tetrahedra, without the spins' canting", "program": "dft", "known_error": "On 20 ferromagnetic metals in our tests, given their measured structures and orders, it had the measured easy direction for 16 and the anisotropy constant within a factor of two for 10, but another order can reverse its sign. r²SCAN has no unique form for spins that can tilt. On 60 random magnets with small cells, in the DFT code but with smearing, older PAW data and coarser k-meshes, the spin–orbit part in its multicollinear form, which we trust less, differed from the projected form's by a median of 21%, and had the other sign for 6."}, "notes": ["The anisotropy field is 2K/M, the magnetic hardness is √(K/μ₀M²), and the bound on the energy product is for a coercivity as large as that field.", "The anisotropy is for 0 K, and includes the dipolar energy. We haven't tested the orbital moments against measurements.", "An element's sites are numbered as they come in the structure.", "The remaining notes are on the crystal's structure and ground state.", "r²SCAN puts the magnetic metals Cr, Fe and Co too low in energy beside many of their compounds, so one that has been made can seem unstable, most of all where that element is among its competing phases.", "r²SCAN can give a metal moments that are too large, or that the real one lacks, and can choose the wrong order."], "structure": {"cell": {"a": 11.104, "b": 4.288, "c": 6.444, "beta": 93.59}, "sites": [["Fe", "8f", 0.0763, 0.1754, 0.1067], ["Ni", "4e", 0, 0.6737, 0.25], ["Ni", "8f", 0.1418, 0.3278, 0.4652], ["Ni", "8f", 0.2137, 0.1703, 0.8203]], "relaxed_in": "r²SCAN", "starting_structure": "a calculated one from the Alexandria database"}, "values": {"anisotropy_constant_MJ_per_m3": 0.26, "anisotropy_energy_meV_per_magnetic_atom": 0.018, "easy_axis": "[0.02 0 1]", "hard_axis": "[1 0 0.06]", "direction_is_clear_of_the_k_point_error": true, "anisotropy_field_T": 0.46, "magnetic_hardness_parameter": 0.4, "bound_on_the_energy_product_kJ_per_m3": 363, "spin_magnetisation_T": 1.46, "orbital_moments_μB": {"spins along [0.02 0 1]": {"Fe": 0.054, "Ni1": 0.044, "Ni2": 0.048, "Ni3": 0.052}, "spins along b": {"Fe": 0.057, "Ni1": 0.045, "Ni2": 0.053, "Ni3": 0.047}}}, "ground_state": {"method": "r²SCAN", "program": "dft", "energy_above_hull_meV_per_atom": 74, "magnetic_order": "ferromagnetic"}, "notes_on_the_results": {"notes": ["Spin–orbit coupling is added to the collinear state by second variation. In r²SCAN the spin moments within atomic spheres are Fe 3.08, Ni1 0.81, Ni2 0.81, Ni3 0.78 μB. The magnetic atoms are taken to be those of Fe, Ni1, Ni2 and Ni3.", "The easiest direction is [0.02 0 1]. Spins along b cost 0.0180 meV per magnetic atom more, and along [1 0 0.06], the hardest, 0.0448. The barrier between the first two is K = 0.264 MJ/m³, to within about 0.034 from the k-points and how they are summed.", "In meV per magnetic atom, the energy along b less that along [0.02 0 1] is made of +0.0105 from spin–orbit coupling in second variation with smearing, +0.0046 from removing the smearing and +0.0029 from the dipolar fields between the atoms (without a sample's shape). Half the change in each element's spin–orbit energy is Fe −0.0097, Ni +0.0203. That splits what two elements cause together equally between them, and would add up to the first part if second order were exact.", "Orbital moments are means over a site's atoms, projected on orthogonalised (Löwdin) atomic orbitals, in second variation, and positive where parallel to the atom's spin.", "The dipolar part is summed over the spin density of the run without spin–orbit coupling. It leaves out each atom's field on itself, taking an atom to be all the points that lie nearest to it. With touching spheres as the atoms, it would be +0.0028 meV per magnetic atom, in place of +0.0029.", "In its projected form, r²SCAN sees the spin density only along the direction that is being tested, so a tilt of the spins away from that direction has no exchange field. Symmetry lets the spins cant when they lie along some of these directions. The projected form leaves out the energy of that canting, which can exceed the whole anisotropy, and reverse its sign.", "The finest k-mesh has 2,304 points. The directions' energies are summed on it by tetrahedra, which have no smearing but converge more slowly with the k-mesh. The density, the spin and orbital moments and the elements' shares have a Gaussian smearing of 0.1 eV. The PAW data and the cutoff, of 561 eV, are the defaults of the DFT code."]}, "run_times": {"this_property": ["r²SCAN single point (14 atoms, 288 k-points, spin-polarised): 97 s on 8 vCPUs (Intel Xeon).", "NumPy and SciPy, dipolar sum over the spin density: 11 s on 8 vCPUs (Intel Xeon).", "r²SCAN single point with force-theorem magnetic anisotropy, continued from the converged state (14 atoms, 288 k-points, 2,304-point k-mesh for the non-self-consistent bands, spin-polarised): 31 min on 8 vCPUs (Intel Xeon).", "Together these used 4.4 vCPU-hours."]}}